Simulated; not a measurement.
{"formula": "Cu12Zn3Ga", "space_group": "P4/mmm", "property": "Bader charges", "method": {"name": "r²SCAN, with Bader's analysis of the density", "program": "our DFT code", "known_error": "In our tests on over 100 crystals, our DFT code's and VASP's mean charges of an element differed by 0.01 e in the median, and by about 0.3 e at most, in perchlorates, where our DFT code's match a calculation with all the electrons."}, "notes": ["A Bader charge is not an oxidation state: in a salt it's usually smaller, and in an alloy it also counts how the atoms share the space.", "Our own script averages the atoms' charges, and gives any maximum of the density on a bond between two like atoms of a non-metal or metalloid to those atoms.", "Electrons between the atoms, as in an electride, count as an atom's unless the density has a maximum there."], "structure": {"cell": {"a": 3.635, "c": 14.487}, "sites": [["Cu", "1a", 0, 0, 0], ["Cu", "1b", 0, 0, 0.5], ["Cu", "2g", 0, 0, 0.249], ["Cu", "4i", 0, 0.5, 0.1244], ["Cu", "4i", 0, 0.5, 0.3741], ["Zn", "1c", 0.5, 0.5, 0], ["Zn", "2h", 0.5, 0.5, 0.2488], ["Ga", "1d", 0.5, 0.5, 0.5]], "relaxed_in": "r²SCAN", "starting_structure": "a calculated one from the Alexandria database"}, "values": {"mean_charges_e": {"Cu": -0.08, "Zn": 0.23, "Ga": 0.25}, "mean_basin_volumes_Å3": {"Cu": 12.0, "Zn": 11.7, "Ga": 12.7}}, "ground_state": {"method": "r²SCAN", "program": "our DFT code", "energy_above_hull_meV_per_atom": 4, "magnetic_order": "none"}, "run_times": {"this_property": ["Our DFT code, r²SCAN single point with Bader charges (16 atoms, 1,176 k-points): 35 s on 16 vCPUs (AMD EPYC)."]}}